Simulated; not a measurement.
{"formula": "Mn(SO4)F", "space_group": "C2/c", "property": "magnetic ground state among collinear orders", "method": {"name": "r²SCAN+U (U = 1.7 eV on Mn)", "program": "dft", "known_error": "On oxides and halides with a U in our tests, it told rightly whether a magnet has a net moment or is an antiferromagnet in 158 of 184, missed measured ordered moments by 0.3 μB on average, and gave an order to 10 of 11 that really have none. Its competing phases and elements may have used one too. Put on one zero, their energies agreed within 0.13 meV per atom in nine of ten, but about one magnetic run in fifty ended in another state."}, "notes": ["The moments are spins alone, and a site's is that within a sphere whose radius is about 0.4 of its atom's shortest bond.", "In our tests on oxides, the gap in r²SCAN with a U missed measured ones by 0.5 eV on average, and was about as often too wide as too narrow."], "caution": "Some of these results are doubtful; see the notes after them.", "structure": {"cell": {"a": 7.156, "b": 7.35, "c": 7.096, "beta": 117.62}, "sites": [["Mn", "4c", 0.25, 0.25, 0], ["S", "4e", 0, 0.1359, 0.25], ["O", "8f", 0.1, 0.2652, 0.1608], ["O", "8f", 0.1603, 0.0266, 0.4196], ["F", "4e", 0, 0.6753, 0.25]], "relaxed_in": "r²SCAN+U (U = 1.7 eV on Mn)", "starting_structure": "a calculated one, made by putting other elements into a structure from the Materials Project or the Crystallography Open Database and relaxing it with the learned potential PET-OMat"}, "values": {"magnetic_order": "antiferromagnetic", "kind_of_order_is_decided_in_this_method": true, "net_moment_μB_per_formula_unit": 0.0, "site_moments_μB": {"Mn": [3.36, -3.36]}, "list_of_orders": [{"order": "the ground state's order (spins opposed in none of the Mn–Mn pairs at 3.69 Å, all at 5.11 Å and all at 5.13 Å)", "energy_meV_per_magnetic_atom": -5.5}, {"order": "spins opposed in none of the Mn–Mn pairs at 3.69 Å, half at 5.11 Å and half at 5.13 Å", "energy_meV_per_magnetic_atom": -3.7}, {"order": "parallel spins", "energy_meV_per_magnetic_atom": 0}, {"order": "spins opposed in half of the Mn–Mn pairs at 3.69 Å, half at 5.11 Å and all at 5.13 Å", "energy_meV_per_magnetic_atom": 1.4}, {"order": "spins opposed in all of the Mn–Mn pairs at 3.69 Å, none at 5.11 Å and all at 5.13 Å", "energy_meV_per_magnetic_atom": 9.0}]}, "ground_state": {"method": "r²SCAN+U", "program": "dft", "energy_above_hull_meV_per_atom": 16}, "notes_on_the_results": {"notes": ["By their coarse meshes of k-points, the list's energies can be several meV off.", "The crystal lies 16 meV per atom above another structure of this formula, one built by analogy with a form of FeSO₄F, in space group P-1.", "Spins are parallel out to 3.69 Å, and opposed in all of the Mn–Mn pairs at 5.11 Å and in all at 5.13 Å. The spins form alternating (010) layers, 3.7 Å apart. The pairs that F bridges at over 140° are Mn–F–Mn at 3.69 Å (147°), all parallel.", "This is the lowest state found from ten collinear starts. The list's distances and energies, per Mn, are from rougher runs with fewer k-points, on the structure relaxed from parallel spins. With the two compared states relaxed and with the full k-points, this state lies 5.7 meV per Mn below parallel spins. In rougher runs, whose k-points may differ, another magnetic order has nearly the lowest one's energy, and a gap in r²SCAN+U that is about 0.4 eV wider. The list leaves out further states, from +3.3 up.", "The electrons with a U may settle in several states, and this is the lowest that a search found in this cell."]}}